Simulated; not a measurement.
{"formula": "Mn2SnO4", "space_group": "Pbam", "property": "effective masses", "method": {"name": "r²SCAN+U without spin–orbit coupling or phonons, as the bare bands' conductivity masses, averaged over each edge's carriers at 300 K", "program": "The DFT code and BoltzTraP2 26.3.1", "known_error": "We have no test on magnets, whose masses depend strongly on the functional and the U."}, "notes": ["A carrier's mass is the harmonic mean over directions.", "The distance to the next band is the least at one k-point, among the states within 0.1 eV of the edge.", "The moments are held in their order, which a real crystal may have lost at 300 K. Another order, even of nearly the same energy, can halve or double a heavy mass.", "Values are capped at 50 mₑ. A heavier mass is only rough, and the interpolation's noise can make it far too light.", "These masses can depend strongly on the U, and with the same U two codes differed by a quarter in one of our tests. Real carriers in such a crystal may hop as small polarons, which are left out.", "The remaining notes are on the crystal's structure and ground state.", "In our tests on oxides of divalent Mn or Ni, the gap in r²SCAN with a U was mostly too narrow, by up to 1.8 eV.", "r²SCAN+U can choose the wrong magnetic order, or give one to a crystal that really has none."], "caution": "Some of these results are doubtful; see the notes after them.", "values": {"electron_mass_mₑ": 0.3, "electron_masses_by_direction_mₑ": {"along b": 0.29, "along c": 0.29, "along a": 0.31}, "electron_density_of_states_mass_mₑ": 0.29, "effective_density_of_conduction_states_at_300_K_per_cm3": 3.9e+18, "distance_to_the_next_conduction_band_of_its_spin_eV": 1.97, "hole_mass_mₑ": 1.9, "hole_masses_by_direction_mₑ": {"along c": 1.1, "along a": 1.5, "along b": "over 50"}, "hole_density_of_states_mass_mₑ": 4.6, "effective_density_of_valence_states_at_300_K_per_cm3": 2.5e+20, "distance_to_the_next_valence_band_of_its_spin_eV": 0.0}, "structure": {"cell": {"a": 5.352, "b": 9.669, "c": 3.121}, "sites": [["Mn", "4g", 0.0553, 0.3209, 0], ["Sn", "2b", 0, 0, 0.5], ["O", "4g", 0.2452, 0.0431, 0], ["O", "4h", 0.1485, 0.8039, 0.5]], "relaxed_in": "r²SCAN+U (U = 1.7 eV on Mn)", "starting_structure": "a calculated one from the Alexandria database"}, "ground_state": {"method": "r²SCAN+U", "program": "dft", "energy_above_hull_meV_per_atom": 8, "magnetic_order": "antiferromagnetic"}, "notes_on_the_results": {"notes": ["Holes: 1.13 mₑ along c, 1.48 along a and 100 along b, with a harmonic mean of 1.91. Their density-of-states mass, with all bands and valleys, is 4.60 mₑ. At the edge's own wavevector, the next band of its spin lies 0.01 eV lower. Among the states within 0.1 eV of the edge, that vertical distance falls to zero.", "The gap of these bands, 1.09 eV, is well under HSE06's, 1.97, so a light band's mass is probably too light.", "The magnetic cell is twice as large as the crystal's primitive cell. That folds the bands, so the next band can be the same one, brought from another wavevector.", "The remaining notes are on the crystal's structure and ground state.", "The crystal lies 8 meV per atom above another structure of this formula, one from the Materials Project in space group Imma.", "In rougher runs, whose k-points may differ, another magnetic order lies only 1.7 meV per Mn above the one that is given, and has a gap in r²SCAN+U that is about 0.8 eV wider."]}, "run_times": {"this_property": ["r²SCAN+U single point with band energies, 6 runs (28 atoms, 120 k-points, spin-polarised): from 20 s (bands at 42 k-points) to 3.6 min (bands at 320 k-points) on 16 vCPUs, summing to 10 min.", "BoltzTraP2, band interpolation and Boltzmann transport (28 atoms, 6 bands, 382 irreducible k-points): 9 s on 4 vCPUs (Intel Xeon).", "Together these used 2.8 vCPU-hours."]}}